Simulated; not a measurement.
{"formula": "GaAl3N4", "space_group": "P-43m", "property": "point defect", "of": {"defect": "C on N's site"}, "method": {"name": "HSE06 supercell at one k-point, with the atoms held where r²SCAN left them after a search in PBEsol, and corrected for its size, with a higher spin's energy counted from its closed shell's by a second code", "program": "VASP 6.6.1, with our DFT code for the band gap and the permittivities, our DFT code for the energy of a higher spin against its closed shell, and pydefect 0.10.1 for the correction", "known_error": "Only two deep acceptors' levels were checked, which were 0.06 and 0.13 eV deeper than measured; it binds localised holes less deeply than our study in r²SCAN, by up to 2 eV in the widest gaps. None of those checks against measurement had a state whose energy was counted from its closed shell's by a second code, as one is here."}, "notes": ["VASP then ran HSE06 on six of the defect's structures and on the perfect cell, with the atoms held. Those are the states that were stable in r²SCAN or might become so, and the hybrid hasn't tested any other charge. The valence-band top is the perfect cell's highest level, moved by r²SCAN's step from its k-point to the true top, and the gap of 4.6 eV is HSE06's by our DFT code.", "The remaining notes are on the crystal's structure and ground state.", "The gap in r²SCAN is typically 20 to 30% too narrow, by our tests."], "caution": "Some of these results are doubtful; see the notes after them.", "structure": {"cell": {"a": 4.401}, "sites": [["Ga", "1a", 0, 0, 0], ["Al", "3c", 0, 0.5, 0.5], ["N", "4e", 0.2555, 0.2555, 0.2555]], "relaxed_in": "r²SCAN", "starting_structure": "a calculated one from the Open Quantum Materials Database"}, "values": {"host_band_gap_eV": 4.63, "stable_charges": null, "transition_levels": [{"charges": "+3/+1", "above_valence_band_eV": null, "below_conduction_band_eV": null}, {"charges": "+1/0", "above_valence_band_eV": null, "below_conduction_band_eV": null}, {"charges": "0/-1", "above_valence_band_eV": 1.64, "below_conduction_band_eV": 2.99}]}, "ground_state": {"method": "r²SCAN", "program": "our DFT code", "energy_above_hull_meV_per_atom": 20, "magnetic_order": "none"}, "notes_on_the_results": {"notes": ["Charges from +3 to −1 were calculated, in a supercell of 72 atoms whose images lie 9.8 Å apart. There, at one mean-value k-point, away from Γ, VASP relaxed 14 defect structures with PBEsol, and then, with r²SCAN, the best at each charge that the defect held. A relaxation stops, often at its first step in the second functional, once it is predicted to gain under 4 meV more in the first or 8 meV in the second, and that gain is counted. One that runs out of steps may have up to 50 meV left. The size correction (after Kumagai and Oba) uses a static permittivity of 8.4.", "The level (0/−1) lies 1.64 eV above the valence-band top and 2.99 eV below the conduction-band bottom.", "At a charge of −1, it has 3 Al at 1.90 Å and 1 Ga at 1.91 Å, where N had 3 Al at 1.89 Å and 1 Ga at 1.95 Å. At a charge of 0, with one unpaired electron and 51% of the atoms' spin on one C, it has 3 Al at 1.96 Å and 1 Ga at 1.97 Å, where N had 3 Al at 1.89 Å and 1 Ga at 1.95 Å. At a charge of +1, with two unpaired electrons and 49% of the atoms' spin on one C, it has 3 Al at 1.99 to 2.07 Å and 1 Ga at 2.07 Å, where N had 3 Al at 1.89 Å and 1 Ga at 1.95 Å. At a charge of +3, with two unpaired electrons and 43% of the atoms' spin on one C, it has 1 N at 1.41 Å and 1 Al at 2.00 Å, where N had 3 Al at 1.89 Å and 1 Ga at 1.95 Å (of which 1 Ga is now 3.23 Å away and 2 Al are now 2.13 Å away), and lies 1.0 Å off the site, and one N atom has moved 0.7 Å towards the defect's site.", "Where a closed shell's last filled and first empty orbitals lay close in energy and were at least partly localised, our DFT code relaxed it in r²SCAN both without spin and as a triplet. For the charge of +3, where they lay 0.40 eV apart, the triplet was then relaxed in VASP too, and there it lies 0.56 eV lower than the closed shell, and so takes its place. Our DFT code then ran HSE06 on both spins, each held at its own structure in r²SCAN. The higher spin's energy is VASP's for the closed shell plus our DFT code's difference, and its atoms' spins are our DFT code's, by Hirshfeld's partition. In HSE06 the triplet at +3 is 0.51 eV lower than the closed shell, and takes its place. No state with opposed spins and no net moment was sought.", "With self-interaction taken out, the study in r²SCAN traps a hole 1.86 eV from the valence-band top, at a charge of 0. Methods can differ by half an eV or more on such a carrier, even on one structure.", "Each charge's spin was chosen in PBEsol, unless a triplet was run as above, and at a k-point that splits degenerate levels, so a higher one may be the true one. Only the nearest neighbours are listed, so longer bonds may be left out.", "HSE06 often makes so wide a gap too narrow, by a few tenths of an eV or, in the widest, by over 2 eV, so levels may lie further from one edge or both than is given, and one just inside the true gap may be missed.", "With two or more holes, this defect may have a lower structure than the search found, since the atoms around it can then bond or move in more ways than were tried. So the values that this is likeliest to change aren't given, and the others are for the structures that were found.", "The remaining notes are on the crystal's structure and ground state.", "Another structure of this formula, one from Alexandria in space group Pmn2_1, lies 18 meV per atom below the crystal."]}, "run_times": {"this_property": ["Our DFT code, r²SCAN single point (8 atoms, 5×5×5 k-mesh): 5 s on 4 vCPUs (AMD EPYC).", "Our DFT code, HSE06 single point with band energies (8 atoms, 54 k-points, bands at 1 k-point): 8 s on 16 vCPUs (AMD EPYC).", "Our DFT code, r²SCAN single point with band energies (8 atoms, 256 k-points, bands at 4 k-points): 6 s on 4 vCPUs (AMD EPYC).", "Our DFT code, r²SCAN DFPT Γ-point phonons, permittivity and Born charges with their ground state (8 atoms, 5×5×5 k-mesh, further k-points of its own for the field's response): 20 s on 4 vCPUs (AMD EPYC).", "pydefect, finite-size charge corrections, 31 runs: 2 to 4 s each on 4 vCPUs, summing to 94 s.", "Our DFT code, r²SCAN relaxation of a supercell's atoms, to compare its spins, 2 runs (72 atoms, 1 k-point): 30 s (2 steps) and 2.1 min (spin-polarised, 4 steps) on 4 vCPUs (Intel Xeon).", "Our DFT code, HSE06 single point of a supercell, to compare its spins, 2 runs (72 atoms, 1 k-point): 1.9 min and 2.3 min (spin-polarised) on 4 vCPUs (Intel Xeon).", "Its runs, timed or not, include those on the perfect crystal, and the semilocal search for the defect's structures."]}}